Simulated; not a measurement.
{"formula": "MoO2", "space_group": "P2_1/c", "property": "relaxed structure and ground state", "method": {"name": "LAK", "program": "VASP 6.6.1", "in_general": "The crystal is relaxed with density functional theory in VASP, a plane-wave PAW code, using LAK, a meta-GGA functional, with spin. DFT starts from a learned potential's guess (PET-MAD or PET-OMat) where that lies near the starting structure, and from the starting structure too where the guess goes far. A few collinear magnetic orders are tried wherever a moment survives, and the relaxation keeps the starting symmetry unless such an order lowers it. All this is at 0 K, for perfectly ordered crystals, without zero-point energy, spin–orbit coupling, a Hubbard U or long-range dispersion forces. VASP gives the energies, forces and stresses, and our own optimiser moves the atoms and the cell, with the stress corrected for the finite cutoff.", "caveats": ["The ground state's runs didn't search the filling of the open d or f shell, so a state of lower energy, perhaps with a gap, may have been missed."]}, "values": {"volume_Å3_per_atom": 11.36, "density_g_per_cm3": 6.23, "formation_energy_eV_per_atom": -2.169, "band_gap_eV": 0.0, "magnetic_order": "antiferromagnetic", "net_spin_moment_μB_per_formula_unit": 0.0, "largest_atomic_spin_moment_μB": 0.56}, "structure": {"cell": {"a": 5.61, "b": 4.894, "c": 5.693, "beta": 119.27}, "sites": [["Mo", "4e", 0.2319, 0.0101, 0.2134], ["O", "4e", 0.1092, 0.717, 0.378], ["O", "4e", 0.3918, 0.1986, 0.5902]], "relaxed_in": "LAK", "starting_structure": "a calculated one from the Materials Project", "before_relaxation": {"space_group": "P2_1/c", "cell": {"a": 5.541, "b": 4.869, "c": 5.641, "beta": 120.18}, "sites": [["Mo", "4e", 0.2299, 0.0078, 0.2132], ["O", "4e", 0.1118, 0.719, 0.3777], ["O", "4e", 0.3906, 0.1979, 0.5917]]}}, "notes_on_the_results": {"notes": ["Relaxed MoO₂: space group P2_1/c, 12 atoms in the primitive cell, 11.36 Å³ per atom, 6.23 g/cm³", "Neighbours: Mo has 6 O at 1.99 to 2.11 Å and 1 Mo at 2.55 Å [MoO₆ octahedron, angles 82 to 101°]. O1 has 3 Mo (1 at 2.00, 1 at 2.01 and 1 at 2.02 Å). O2 has 3 Mo (1 at 1.99, 1 at 2.09 and 1 at 2.11 Å).", "Formation energy: −2.169 eV per atom, from bcc Mo (space group Im-3m) and O₂ molecules.", "Magnetism: antiferromagnetic, with no net moment. Spins are opposed in all of the Mo–Mo pairs at 2.55 Å and in none at 3.18 Å. The spins form (100) layers 2.3 to 2.6 Å apart, two up and two down. The pairs that O bridges at over 140° are Mo–O–Mo at 3.82 Å (143°), all parallel. The moments within atomic spheres, whose radii are about 0.4 of each atom's shortest bond and so grow with it, are Mo ±0.56 μB.", "This is the lowest state found from 22 collinear starts. On one structure close to the final one, rougher runs with fewer k-points give the states these energies in meV per Mo, by the share of Mo–Mo pairs that are opposed: this order (all at 2.55 Å, none at 3.18 Å, none at 3.69 Å, half at 3.74 Å and none at 3.82 Å), −57; all at 2.55 Å, all at 3.18 Å, all at 3.69 Å, none at 3.74 Å and all at 3.82 Å, −49; all at 2.55 Å, all at 3.18 Å, none at 3.69 Å, all at 3.74 Å and none at 3.82 Å, −41; all at 2.55 Å, none at 3.18 Å, all at 3.69 Å, half at 3.74 Å and all at 3.82 Å, −38; no moments, 0. With each relaxed and with the full k-points, this state lies 38 meV per Mo below the state without moments.", "Band gap (LAK): none, as the valence and conduction bands overlap, by at least 0.38 eV. The density of states at the Fermi level, averaged over about 0.1 eV, is 0.15 per eV per atom."]}, "run_times": {"this_calculation": ["VASP, LAK single point, 12 runs (12 atoms, light settings): from 2.2 min (96 k-points) to 6.1 min (96 k-points, spin-polarised) on 4 vCPUs (AMD EPYC), summing to 47 min.", "VASP, LAK single point, 17 runs: from 2.1 min to 29 min (both of those: 12 atoms, 96 k-points, spin-polarised, light settings) on 16 vCPUs, summing to 2.5 h.", "The learned potential PET-OMat, finite-difference Hessian to precondition DFT's relaxation, 5 runs: from 8 s to 13 s (both of those: 12 atoms) on 4 vCPUs, summing to 55 s.", "VASP, LAK relaxation, 3 runs (12 atoms): from 5.5 min (144 k-points, 6 steps) to 13 min (150 k-points, spin-polarised, 5 steps) on 16 vCPUs (AMD EPYC), summing to 27 min.", "VASP, LAK relaxation, 2 runs (24 atoms, spin-polarised): 15 min (72 k-points, 5 steps) and 29 min (160 k-points, 4 steps) on 32 vCPUs.", "VASP, LAK single point with band energies, 3 runs (24 atoms, 160 k-points, spin-polarised): from 15 min (bands at 15 k-points) to 43 min (bands at 149 k-points) on 32 vCPUs (Intel Xeon), summing to 74 min.", "Together these used 114 vCPU-hours."]}}